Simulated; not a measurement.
{"formula": "AlSb", "space_group": "F-43m", "property": "sound speeds, the Debye temperature, and rough estimates of the thermal conductivity", "method": {"name": "Christoffel's equation for sound, starting from the crystal as relaxed in PBE+D3", "program": "dft", "run_in": "PBE+D3", "by_quantity": ["Debye temperature, longitudinal speed of sound, transverse speed of sound: PBE+D3, from the elastic constants"], "in_general": "The elastic constants, from strained cells in the ground state's own method, give the speeds and the Debye temperature. Cahill's model gives the conductivity of a glass, and Slack's formula a rough one for the crystal, with no scattering calculated and the anharmonicity guessed from Poisson's ratio. In our test on 51 measured crystals, with r²SCAN's elastic constants, Slack's was typically off by a factor of 2.6, either way. The ground state's own program gives the stresses. Our own scripts fit the elastic constants to them, and apply the published formulas."}, "values": {"longitudinal_sound_speed_of_a_polycrystal_in_km/s": 4.7, "shear_sound_speed_of_a_polycrystal_in_km/s": 2.64, "Debye_mean_of_the_sound_speeds_in_km/s": 2.91, "highest_sound_speed_in_any_direction_in_km/s": 4.97, "lowest_sound_speed_in_any_direction_in_km/s": 2.18, "acoustic_impedance_of_a_polycrystal_in_MRayl": 19.9, "Debye_temperature_from_the_elastic_constants_in_K": 282, "least_lattice_thermal_conductivity_at_300_K_by_Cahill's_model_in_W/(m_K)": 0.55, "lattice_thermal_conductivity_at_300_K_by_Slack's_formula_in_W/(m_K)": 13.3}, "structure": {"cell": {"a": 6.15}, "sites": [["Al", "4a", 0, 0, 0], ["Sb", "4c", 0.25, 0.25, 0.25]], "relaxed_in": "PBE+D3", "starting_structure": "a measured one from the Crystallography Open Database"}, "notes_on_the_results": {"notes": ["Sound, from the elastic constants by the DFT code's PBE+D3: in a polycrystal 4.70 km/s lengthwise and 2.64 in shear, from a bulk modulus of 54.3 GPa, a shear modulus of 29.5 GPa and a density of 4.25 g/cm³. Its acoustic impedance is 19.9 MRayl.", "The three waves' speeds in km/s are 4.37, 2.99 and 2.99 along a. Over all directions they range from 2.18 to 4.97.", "Debye temperature: 282 K, from a mean speed of 2.91 km/s, which is over the single crystal's directions and weights the slowest waves most.", "Cahill's model gives 0.55 W/(m K) at 300 K for the conductivity that its lattice would have as a glass, which is roughly the least that it could have.", "Slack's formula gives 13 W/(m K) at 300 K, for 2 atoms in the primitive cell and a Grüneisen parameter of 1.60, which is only guessed from Poisson's ratio, 0.27. No scattering of phonons was calculated."]}, "run_times": {"this_calculation": ["PBE+D3 relaxation in a fixed cell for the elastic constants, 2 runs (2 atoms, 7×7×7 k-mesh, 3 steps): 3 to 4 s each on 4 vCPUs (Intel Xeon)."]}}